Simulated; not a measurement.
{"formula": "SrLaIn6", "space_group": "P4/mmm", "property": "optical response and colour of a metal", "method": {"name": "r²SCAN", "program": "dft", "known_error": "In our tests on 21 metals, its reflectance near 633 nm missed the measured one by 4 percentage points in the median, but by 19 to 28 in copper, TiN and AuAl₂, and in an earlier test by 38 in VN."}, "notes": ["The spectrum is that of independent particles, without local fields or spin–orbit coupling. The free electrons' damping isn't calculated, but taken as 0.1 eV. The transitions between bands are smeared by 0.1 eV, and their lifetimes, which would smooth peaks and dips, are left out.", "A reflectance is a flat surface's at normal incidence, and the colour is that of its mirror reflection in daylight. They and ε are means over polarisations. The film is free-standing and has that mean ε, and the sunlight is AM1.5G. The sphere is far smaller than the wavelength, and a value for a range is a mean over photon energy.", "r²SCAN misplaces the f levels of La, so the transitions from or to them are unreliable.", "The lowest plasmon is taken as the first energy at which ε₁ rises through zero with an ε₂ under 2, or under 5 if that zero is sharp. The strongest peak of energy loss can lie far higher. Over 8 eV ε₁ often grazes zero, so the plasmon can be many eV wide, and another zero could have counted. Its energy hasn't been tested against measurement."], "structure": {"cell": {"a": 4.796, "c": 9.569}, "sites": [["Sr", "1a", 0, 0, 0], ["La", "1b", 0, 0, 0.5], ["In", "1c", 0.5, 0.5, 0], ["In", "1d", 0.5, 0.5, 0.5], ["In", "4i", 0, 0.5, 0.2509]], "relaxed_in": "r²SCAN", "starting_structure": "a calculated one, made by putting other elements into a structure from the Materials Project or the Crystallography Open Database and relaxing it with the learned potential PET-OMat"}, "values": {"unscreened_plasma_energy_of_free_electrons_eV": 5.73, "least_unscreened_plasma_energy_over_polarisations_eV": 5.68, "polarisation_of_plasmon_and_onset": "none, as they are those of the mean ε", "lowest_plasmon_eV": 11.58, "interband_onset_eV": null, "reflectance_percent": {"450 nm": 72, "550 nm": 78, "633 nm": 78, "650 nm": 78}, "permittivity_at_633_nm": {"ε1": -22, "ε2": 18}, "interband_ε2": {"0.5 eV": 52, "0.75 eV": 62, "1 eV": 54, "1.25 eV": 47, "1.5 eV": 35, "2 eV": 17, "3 eV": 6.4, "5 eV": 4.9}, "plasmonic_quality_−ε1/ε2_at_633_nm": 1.2, "colour_CIELAB": {"L*": 91, "a*": -2, "b*": 4, "C*": 5}, "sunlight_absorbed_by_an_opaque_piece_percent": 24, "daylight_through_a_10_nm_film_percent": 24, "width_of_hyperbolic_range_eV": 0.0, "absorption_of_a_small_sphere_in_water_um2_per_um3": {"400 to 700 nm": 16, "700 to 1350 nm": 2.6}, "mean_interband_ε2_from_800_to_2500_nm": 52}, "ground_state": {"method": "r²SCAN", "program": "dft", "energy_above_hull_meV_per_atom": 62, "magnetic_order": "none"}, "notes_on_the_results": {"notes": ["The free electrons' plasma energy is 5.73 eV (5.7 across c and 5.8 along c). With the transitions between bands, the lowest plasmon lies at 11.58 eV, where the mean ε₁ rises through zero and ε₂, with the free electrons' part, is 0.18.", "The mean ε₂ of the transitions between bands is already over 1 at 0.3 eV, the lowest energy that is looked at, so no onset is given. A clear window, in which it stays under 1 just above the plasmon, is looked for only where the plasmon lies under 5 eV.", "The absorption of a small sphere of it in water has no strong, clear peak between 0.5 and 5 eV, but rises to 106 μm² per μm³ by 5 eV. The sphere's plasmon needs ε₁ near −3.5 and a small ε₂."]}, "run_times": {"this_property": ["r²SCAN single point with independent-particle optics (8 atoms, 294 k-points, 147-point k-mesh for the optics, 130 bands, k·p interpolation between the k-points): 97 s on 4 vCPUs (AMD EPYC)."]}}